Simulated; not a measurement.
{"formula": "RbK2BN2", "space_group": "I4/mmm", "property": "refractive index and optical absorption", "method": {"name": "r²SCAN by independent particles, moved to HSE06's gap, without excitons, local fields, phonons or spin–orbit coupling", "program": "dft", "known_error": "In our tests on 54 crystals with direct gaps over 1.2 eV, it missed the refractive index measured below the gap by 3% on average, while Abbe numbers were about a quarter too high, and absorption near the edge was often only half the measured."}, "notes": ["Local fields, which are strong in a molecule or a molecular ion, would lower the index most along its bonds, and can halve the birefringence.", "The onsets share the error of HSE06's gap. In our tests on 150 semiconductors to which it gave 1 to 4 eV, HSE06 missed the measured gap by 0.3 eV on average, and was up to about 1 eV too narrow in ionic ones.", "The remaining notes are on the crystal's structure and ground state.", "The gap in r²SCAN is typically 20 to 30% too narrow, by our tests."], "values": {"refractive_index_at_long_wavelengths": 1.78, "electronic_permittivity": 3.18, "refractive_index_at_589_nm": 1.83, "refractive_index_at_589_nm_by_polarisation": {"across c": 1.78, "along c": 1.94}, "birefringence_at_long_wavelengths": 0.145, "birefringence_at_589_nm": 0.163, "abbe_number": null, "onset_of_direct_absorption_at_1_per_μm_eV": 3.55, "onset_above_band_gap_eV": 1.03, "onset_of_direct_absorption_at_10_per_μm_eV": 5.0, "direct_absorption_at_589_nm_per_μm": 0, "efficiency_of_an_ideal_solar_cell_0.5_μm_thick_by_direct_absorption_percent": 2.1}, "structure": {"cell": {"a": 4.592, "c": 11.552}, "sites": [["Rb", "2a", 0, 0, 0], ["K", "4d", 0, 0.5, 0.25], ["B", "2b", 0, 0, 0.5], ["N", "4e", 0, 0, 0.3831]], "relaxed_in": "r²SCAN", "starting_structure": "a calculated one from the Alexandria database"}, "ground_state": {"method": "r²SCAN", "program": "dft", "energy_above_hull_meV_per_atom": 15, "magnetic_order": "none"}, "notes_on_the_results": {"notes": ["Every transition is moved up by 0.61 eV, which makes the least direct gap 2.55 eV, as in HSE06. The band gap in HSE06 is 2.53 eV, and without phonons nothing is absorbed between the two.", "The transition across r²SCAN's least direct gap, at Γ, is forbidden or nearly so: its Kane energy 2|p|²/m is under 0.01 eV. The first transition at that point whose mean Kane energy is 1 eV or more lies 2.32 eV higher.", "Direct absorption that is under 1 per μm, but can still matter in a thick piece, begins at the least direct gap of 2.55 eV.", "Some polarisation reaches 1 per μm at 3.42 eV, and at 3.81 eV all of them do, a spread of 0.39 eV. By axis, it is first reached at 3.81 eV across c and 3.42 eV along c.", "Up to 10 eV, the mean ε₂, smoothed by 0.1 eV, has peaks of 0.68 at 4.3 eV, 4.6 at 6.1 eV, 3.9 at 7.5 eV and 3.4 at 8.5 eV.", "The mean index rises by 0.0407 from 656 to 486 nm, for an Abbe number of 20.5, which doesn't count, since the crystal absorbs at or near those wavelengths.", "Sunlight (AM1.5G) offers 5.9 mA/cm² above the band gap of 2.53 eV, of which a film 500 nm thick on a mirror, with no reflection at its front, absorbs 1.0. With only the radiative loss of a perfect absorber with that gap, a film's efficiency would be 2.1%."]}, "run_times": {"this_property": ["HSE06 single point with band energies (6 atoms, 75 k-points, bands at 5 k-points): 10 s on 16 vCPUs (Intel Xeon).", "r²SCAN single point with independent-particle optics (6 atoms, 147 k-points, 45 bands, k·p interpolation between the k-points): 12 s on 4 vCPUs (Intel Xeon).", "r²SCAN single point with independent-particle optics (6 atoms, 147 k-points, 1 k-point for the optics, 11 empty bands): 5 s on 4 vCPUs (Intel Xeon).", "Together these used 3.8 vCPU-minutes."]}}